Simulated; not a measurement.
{"formula": "Ca3Bi5", "space_group": "I-4m2", "property": "optical response and colour of a metal", "method": {"name": "r²SCAN+rVV10", "program": "dft", "known_error": "In our tests on 21 metals, its reflectance near 633 nm missed the measured one by 4 percentage points in the median, but by 19 to 28 in copper, TiN and AuAl₂, and in an earlier test by 38 in VN."}, "notes": ["The spectrum is that of independent particles, without local fields or spin–orbit coupling. The free electrons' damping isn't calculated, but taken as 0.1 eV. The transitions between bands are smeared by 0.1 eV, and their lifetimes, which would smooth peaks and dips, are left out.", "A reflectance is a flat surface's at normal incidence, and the colour is that of its mirror reflection in daylight. They and ε are means over polarisations. The film is free-standing and has that mean ε, and the sunlight is AM1.5G. The sphere is far smaller than the wavelength, and a value for a range is a mean over photon energy.", "The lowest plasmon is taken as the first energy at which ε₁ rises through zero with an ε₂ under 2, or under 5 if that zero is sharp. The strongest peak of energy loss can lie far higher. Over 8 eV ε₁ often grazes zero, so the plasmon can be many eV wide, and another zero could have counted. Its energy hasn't been tested against measurement."], "structure": {"cell": {"a": 4.763, "c": 21.458}, "sites": [["Ca", "2a", 0, 0, 0], ["Ca", "4f", 0, 0.5, 0.1396], ["Bi", "2b", 0, 0, 0.5], ["Bi", "4e", 0, 0, 0.2587], ["Bi", "4f", 0, 0.5, 0.6216]], "relaxed_in": "r²SCAN+rVV10", "starting_structure": "a calculated one from the Alexandria database"}, "values": {"unscreened_plasma_energy_of_free_electrons_eV": 3.15, "least_unscreened_plasma_energy_over_polarisations_eV": 2.17, "polarisation_of_plasmon_and_onset": "across c", "lowest_plasmon_eV": 13.29, "interband_onset_eV": null, "reflectance_percent": {"450 nm": 64, "550 nm": 67, "633 nm": 67, "650 nm": 67}, "permittivity_at_633_nm": {"ε1": -13, "ε2": 26}, "interband_ε2": {"0.5 eV": 70, "0.75 eV": 57, "1 eV": 60, "1.25 eV": 45, "1.5 eV": 46, "2 eV": 25, "3 eV": 9.5, "5 eV": 5.4}, "plasmonic_quality_−ε1/ε2_at_633_nm": 0.51, "colour_CIELAB": {"L*": 86, "a*": 0, "b*": 3, "C*": 3}, "sunlight_absorbed_by_an_opaque_piece_percent": 33, "daylight_through_a_10_nm_film_percent": 21, "width_of_hyperbolic_range_eV": 0.0, "absorption_of_a_small_sphere_in_water_um2_per_um3": {"400 to 700 nm": 16, "700 to 1350 nm": 3.4}, "mean_interband_ε2_from_800_to_2500_nm": 55}, "ground_state": {"method": "r²SCAN+rVV10", "program": "dft", "energy_above_hull_meV_per_atom": 90, "magnetic_order": "none"}, "notes_on_the_results": {"notes": ["The free electrons' plasma energy is 3.15 eV (3.5 across c and 2.2 along c). The plasmon is given for light polarised across c, where the crystal conducts best. With the transitions between bands, the lowest plasmon lies at 13.29 eV, where that polarisation's ε₁ rises through zero and ε₂, with the free electrons' part, is 0.41.", "For light polarised across c, the ε₂ of the transitions between bands is already over 1 at 0.3 eV, the lowest energy that is looked at, so no onset is given. A clear window, in which it stays under 1 just above the plasmon, is looked for only where the plasmon lies under 5 eV.", "At 633 nm, by axis, ε is −8.2 + 23i across c and −24 + 32i along c. Depending on the polarisation, it reflects 63% across c and 76% along c, a contrast of 12 points by the unrounded values.", "The absorption of a small sphere of it in water has no strong, clear peak between 0.5 and 5 eV, but rises to 102 μm² per μm³ by 5 eV. The sphere's plasmon needs ε₁ near −3.5 and a small ε₂.", "From 0.3 eV, the lowest energy that is looked at, to 1.10 eV, ε₁ is negative for one polarisation and positive for another. But to count as hyperbolic it has to be larger in size than ε₂ in both, and no such range is 0.05 eV wide. Within that stretch it comes nearest at 0.30 eV, where ε is −44 + 119i across c and 51 + 66i along c."]}, "run_times": {"this_property": ["r²SCAN+rVV10 single point with independent-particle optics (8 atoms, 243 k-points, 134 bands, k·p interpolation between the k-points): 83 s on 4 vCPUs (AMD EPYC)."]}}